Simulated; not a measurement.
{"formula": "LiSrBiS3", "space_group": "P2_1/m", "property": "spin–orbit splittings at the band edges", "method": {"name": "r²SCAN with spin–orbit coupling", "program": "dft", "known_error": "In our tests on 11 semiconductors with no atom heavier than tellurium, r²SCAN's split-off energies were typically 5% under the measured ones (in Carrier and Wei, arXiv:cond-mat/0403409), while its gaps are usually too narrow, and its spin splittings have had only one test against measurement (Sakano et al., arXiv:1205.3005)."}, "notes": ["The bands, and so the gap, were made self-consistent with spin–orbit coupling, with no atom moved.", "The crystal has an inversion, which with time reversal keeps every level twofold, so no band's spins are split.", "Coordinates of k are in the reciprocal axes of the conventional cell.", "The remaining notes are on the crystal's structure and ground state.", "Without spin–orbit coupling, the gap in r²SCAN of a compound of Pb, Bi or Po can be far wider than the real one, as it is in PbTe and Bi₂Te₃.", "With spin–orbit coupling a gap in r²SCAN is usually too narrow, so it needn't be nearer the real one than the gap without."], "structure": {"cell": {"a": 8.477, "b": 4.042, "c": 8.686, "beta": 103.11}, "sites": [["Li", "2e", 0.087, 0.25, 0.0884], ["Sr", "2e", 0.187, 0.25, 0.7351], ["Bi", "2e", 0.6688, 0.25, 0.6674], ["S", "2e", 0.1082, 0.25, 0.37], ["S", "2e", 0.5683, 0.25, 0.3308], ["S", "2e", 0.7994, 0.25, 0.9937]], "relaxed_in": "r²SCAN", "starting_structure": "a calculated one from the Alexandria database"}, "values": {"r²SCAN_gap_without_the_coupling_eV": 2.21, "r²SCAN_gap_with_the_coupling_eV": 1.56, "valence_top_at": "near k = (0.46, 0, 0.13)", "conduction_bottom_at": "zone-boundary point k = (0.5, 0, −0.5)", "valence_spin_splitting_meV": 0, "valence_spin_splitting_coefficient_α_eV_Å": 0, "conduction_spin_splitting_meV": 0, "conduction_spin_splitting_coefficient_α_eV_Å": 0}, "ground_state": {"method": "r²SCAN", "program": "dft", "energy_above_hull_meV_per_atom": 34, "magnetic_order": "none"}, "notes_on_the_results": {"notes": ["Without the coupling, the conduction edge at the zone-boundary point k = (0.5, 0, −0.5) has three levels within 871 meV. With it, the second pair of levels there lies 609 meV higher than the first, and the third 1.45 eV higher. The closest fit to one threefold level has a split-off energy of 969 meV, with the reverse of the coupling's sign in p orbitals. That doesn't count as a value, since levels so far apart may be unrelated, and fit by chance.", "Without the coupling, the valence edge isn't a threefold level that lies clear of the other bands, so it gets no split-off energy."]}, "run_times": {"this_property": ["r²SCAN+SOC single point with band energies (12 atoms, 36 k-points, with a search for the band edges over many further k-points): 25 s on 16 vCPUs (Intel Xeon)."]}}